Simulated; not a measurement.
{"formula": "YRh3Si2", "space_group": "P6/mmm", "property": "electric field gradients and quadrupole couplings", "method": {"name": "r²SCAN", "program": "dft", "known_error": "In our tests on 74 crystals, 83 quadrupole couplings of various elements lay typically 10% from the measured ones, and within 25% four times in five, though small ones can be far off."}, "notes": ["The gradients are for atoms at rest. Vzz is the tensor's principal value of largest size.", "The remaining notes are on the crystal's structure and ground state.", "A real form can lie above another if it is made at high pressure or temperature. DFT can also misrank two forms, as r²SCAN puts rutile above anatase, and hcp Co above bcc."], "caution": "Some of these results are doubtful; see the notes after them.", "values": {"sites": {"Y": {"Vzz_1e21_V_per_m2": 2.55, "asymmetry": 0.0}, "Rh": {"Vzz_1e21_V_per_m2": 4.79, "asymmetry": 0.15, "Vzz_axis": "along c"}, "Si": {"Vzz_1e21_V_per_m2": -4.01, "asymmetry": 0.0}}}, "structure": {"cell": {"a": 5.495, "c": 3.638}, "sites": [["Y", "1a", 0, 0, 0], ["Rh", "3g", 0.5, 0, 0.5], ["Si", "2c", "1/3", "2/3", 0]], "relaxed_in": "r²SCAN", "starting_structure": "a calculated one from the Materials Project"}, "ground_state": {"method": "r²SCAN", "program": "dft", "energy_above_hull_meV_per_atom": 48, "magnetic_order": "none"}, "notes_on_the_results": {"notes": ["At Rh, a coarser mesh of k-points changes the gradient by 10%.", "By Löwdin's projections, Rh's d orbitals hold 8.40 electrons, and dxy + dx²−y² − (dxz + dyz)/2 − dz² is −0.03, with z along the axis of Vzz. These counts move charge from anions to cations, so they compare only between sites with like neighbours, and to about 0.03 electron. A positive imbalance makes Vzz more positive, but uneven p orbitals, which aren't counted, often outweigh it.", "At Y and Si, a coarser mesh of k-points may change the gradient by up to a quarter, or by 0.04 × 10²¹ V/m² where it is small.", "The remaining notes are on the crystal's structure and ground state.", "The crystal lies 48 meV per atom above another structure of this formula, one from the Materials Project in space group Imma."]}, "run_times": {"this_property": ["r²SCAN single point with electric field gradients, 2 runs (6 atoms): 14 s (2,592 k-points) and 22 s (4,950 k-points) on 4 vCPUs (AMD EPYC).", "r²SCAN single point (6 atoms, 1,134 k-points): 10 s on 4 vCPUs (AMD EPYC).", "Together these used 3.1 vCPU-minutes."]}}